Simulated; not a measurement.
{"material": "Mo₀.₅W₀.₅Se₂ on CdI₂", "family": "stacked monolayers of unlike semiconductors", "design": {"first": "CdI2", "second": "Mo0.5W0.5Se2"}, "what": "The band offsets of one monolayer on another. The barrier for an electron is the second sheet's conduction edge less the first's, and for a hole the first's valence edge less the second's. Where a sheet's two faces are of different elements, the one named last faces the other sheet. A polar sheet's free structure may be given either way up. No sheet's stability was tested. Structures are Cartesian, in Å.", "method": "Each free sheet is relaxed in r²SCAN+rVV10 within its structure type, after a rough relaxation in PBEsol. Its band edges against the vacuum are HSE06's, with r²SCAN's shift by spin–orbit coupling. A slightly strained common cell, relaxed in r²SCAN+rVV10, adds the dipole that joining makes. It stands for a twisted or incommensurate stack, on which the spacing and binding depend. The sheets' mixing of states and screening of each other are left out, as are excitons, and an alloy is one ordered cell. All is in VASP, without spin polarisation.", "check_against_measurements": {"summary": "No barrier for electrons was scored against a measurement in this family. Five between dichalcogenides of Mo, W or Pt were missed by 0.07 eV on average (Baranowski 2017, Li 2021, Catanzaro 2023, Zhao 2024, Zhang 2025). The one that was found for another sheet, from MoS₂ into BN, is converted from two measurements for holes that disagree (Xing 2020, Huberich 2026), and the calculation is 1.3 eV under their mean. The barrier for holes failed its check, mostly through doubtful measurements that it missed by up to 2.8 eV, as from WSe₂ into SnS₂ (Zribi 2019). It was 0.4 to 0.5 eV too small into BN from three dichalcogenides (Ulstrup 2019, Sushko 2020, Magorrian 2022), and 0.4 too large from MoSe₂ into PbI₂ (Xiao 2020). From WS₂ into GaS it is 0.97 eV, against 0.58 for stoichiometric GaS and 0.92 for a sulphur-poor film (Lu 2021). The least change below is a guess from those misses. No binding energy was checked.", "properties": {"barrier for electrons": {"bar": "unchecked", "least_change_taken_as_resolved": "0.6 eV"}}, "failed": {"barrier for holes": "an error in a change of 1.12 eV, against a bar of 0.35 and 1.07 for predicting no change, mostly through three doubtful measurements among nine"}}, "caution": "Some of these results are doubtful; see the notes after them.", "first": {"name": "CdI2", "formula": "CdI2", "structure_type": "octahedra, like CdI₂", "edges_against_the_facing_vacuum_eV": {"r2SCAN": {"valence": -6.634, "conduction": -3.728}, "HSE06": {"valence": -6.962, "conduction": -3.538}, "HSE06_with_spin_orbit_shift": {"valence": -6.631, "conduction": -3.515}}, "edges_in_this_cell's_zone": ["Γ", "M"], "gap_eV": 3.116, "least_direct_gap_eV": 3.469, "vacuum_rise_from_far_to_facing_side_eV": 0.0, "before_relaxing": {"symbols": ["I", "Cd", "I"], "cell": [[4.0469, 0.0, 0.0], [-2.02345, 3.504718, 0.0], [0.0, 0.0, 17.193598]], "positions": [[0.0, 2.336479, 7.0], [0.0, 0.0, 8.596799], [2.02345, 1.168239, 10.193598]]}, "relaxed": {"symbols": ["I", "Cd", "I"], "cell": [[4.252142, 0.0, 0.0], [-2.126071, 3.682463, 0.0], [0.0, 0.0, 17.452875]], "positions": [[-0.0, 2.454975, 7.0], [-0.0, 0.0, 8.726437], [2.126071, 1.227488, 10.452875]]}}, "second": {"name": "Mo0.5W0.5Se2", "formula": "MoWSe4", "structure_type": "trigonal prisms, with the metals ordered in a 2×2 cell", "edges_against_the_facing_vacuum_eV": {"r2SCAN": {"valence": -5.431, "conduction": -3.841}, "HSE06": {"valence": -5.625, "conduction": -3.689}, "HSE06_with_spin_orbit_shift": {"valence": -5.459, "conduction": -3.7}}, "edges_in_this_cell's_zone": ["K", "K"], "gap_eV": 1.759, "least_direct_gap_eV": 1.759, "vacuum_rise_from_far_to_facing_side_eV": -0.0, "before_relaxing": {"symbols": ["Se", "Mo", "Se", "Se", "Mo", "Se", "Se", "W", "Se", "Se", "W", "Se"], "cell": [[6.7072, 0.0, 0.0], [-3.3536, 5.808606, 0.0], [0.0, 0.0, 17.349461]], "positions": [[-0.0, 1.936202, 7.0], [0.0, 0.0, 8.674731], [-0.0, 1.936202, 10.349461], [-1.6768, 4.840505, 7.0], [-1.6768, 2.904303, 8.674731], [-1.6768, 4.840505, 10.349461], [3.3536, 1.936202, 7.0], [3.3536, 0.0, 8.674731], [3.3536, 1.936202, 10.349461], [1.6768, 4.840505, 7.0], [1.6768, 2.904303, 8.674731], [1.6768, 4.840505, 10.349461]]}, "relaxed": {"symbols": ["Se", "Mo", "Se", "Se", "Mo", "Se", "Se", "W", "Se", "Se", "W", "Se"], "cell": [[6.614551, 0.000337, 0.0], [-3.306984, 5.727864, 0.0], [0.0, 0.0, 17.327171]], "positions": [[0.001063, 1.909902, 7.0], [0.004813, 0.002779, 8.663585], [0.001063, 1.909902, 10.327171], [-1.652429, 4.773834, 7.0], [-1.648679, 2.866711, 8.663585], [-1.652429, 4.773834, 10.327171], [3.306635, 1.909087, 7.002465], [-0.004978, 5.72499, 8.663585], [3.306635, 1.909087, 10.324706], [1.653143, 4.773019, 7.002465], [1.648514, 2.861058, 8.663585], [1.653143, 4.773019, 10.324706]]}}, "alignment": "type I, with both carriers lowest in Mo₀.₅W₀.₅Se₂", "barriers_from_first_into_second_eV": {"electron": -0.124, "hole": -1.233}, "stack": {"principal_strains": [[0.0187, 0.0186], [-0.0177, -0.0177]], "spacing_A": 3.703, "rigid_binding_meV_per_A2": 12.67, "rise_of_second_sheet_by_the_dipole_eV": 0.061, "before_relaxing": {"symbols": ["I", "Cd", "I", "I", "Cd", "I", "I", "Cd", "I", "I", "Cd", "I", "I", "Cd", "I", "I", "Cd", "I", "I", "Cd", "I", "I", "Cd", "I", "I", "Cd", "I", "Se", "Mo", "Se", "Se", "Mo", "Se", "Se", "W", "Se", "Se", "W", "Se", "Se", "Mo", "Se", "Se", "Mo", "Se", "Se", "W", "Se", "Se", "W", "Se", "Se", "Mo", "Se", "Se", "Mo", "Se", "Se", "W", "Se", "Se", "W", "Se", "Se", "Mo", "Se", "Se", "Mo", "Se", "Se", "W", "Se", "Se", "W", "Se"], "cell": [[12.994913, 0.0, 0.0], [-6.496863, 11.253582, 0.0], [0.0, 0.0, 24.254046]], "positions": [[0.000132, 2.500796, 7.0], [0.0, 0.0, 8.726437], [2.165885, 1.250398, 10.452875], [-2.165489, 6.25199, 7.0], [-2.165621, 3.751194, 8.726437], [0.000264, 5.001592, 10.452875], [-4.33111, 10.003184, 7.0], [-4.331242, 7.502388, 8.726437], [-2.165357, 8.752787, 10.452875], [4.33177, 2.500796, 7.0], [4.331638, 0.0, 8.726437], [6.497523, 1.250398, 10.452875], [2.166149, 6.25199, 7.0], [2.166017, 3.751194, 8.726437], [4.331902, 5.001592, 10.452875], [0.000528, 10.003184, 7.0], [0.000396, 7.502388, 8.726437], [2.166281, 8.752787, 10.452875], [8.663408, 2.500796, 7.0], [8.663276, 0.0, 8.726437], [10.82916, 1.250398, 10.452875], [6.497787, 6.25199, 7.0], [6.497655, 3.751194, 8.726437], [8.663539, 5.001592, 10.452875], [4.332166, 10.003184, 7.0], [4.332034, 7.502388, 8.726437], [6.497919, 8.752787, 10.452875], [3.557978, 3.920646, 17.254046], [3.554297, 5.794062, 15.590461], [3.557978, 3.920646, 13.926875], [5.182193, 1.107251, 17.254046], [5.178513, 2.980666, 15.590461], [5.182193, 1.107251, 13.926875], [0.310923, 3.921612, 17.251581], [3.563905, 0.172988, 15.590461], [0.310923, 3.921612, 13.92934], [1.935138, 1.108217, 17.251581], [1.939689, 2.986384, 15.590461], [1.935138, 1.108217, 13.92934], [0.309546, 9.547437, 17.254046], [0.305866, 11.420853, 15.590461], [0.309546, 9.547437, 13.926875], [1.933762, 6.734042, 17.254046], [1.930082, 8.607457, 15.590461], [1.933762, 6.734042, 13.926875], [-2.937509, 9.548403, 17.251581], [0.315473, 5.79978, 15.590461], [-2.937509, 9.548403, 13.92934], [-1.313293, 6.735008, 17.251581], [-1.308743, 8.613175, 15.590461], [-1.313293, 6.735008, 13.92934], [10.055434, 3.920646, 17.254046], [10.051754, 5.794062, 15.590461], [10.055434, 3.920646, 13.926875], [11.67965, 1.107251, 17.254046], [11.67597, 2.980666, 15.590461], [11.67965, 1.107251, 13.926875], [6.808379, 3.921612, 17.251581], [10.061361, 0.172988, 15.590461], [6.808379, 3.921612, 13.92934], [8.432595, 1.108217, 17.251581], [8.437146, 2.986384, 15.590461], [8.432595, 1.108217, 13.92934], [6.807003, 9.547437, 17.254046], [6.803323, 11.420853, 15.590461], [6.807003, 9.547437, 13.926875], [8.431218, 6.734042, 17.254046], [8.427538, 8.607457, 15.590461], [8.431218, 6.734042, 13.926875], [3.559948, 9.548403, 17.251581], [6.81293, 5.79978, 15.590461], [3.559948, 9.548403, 13.92934], [5.184164, 6.735008, 17.251581], [5.188714, 8.613175, 15.590461], [5.184164, 6.735008, 13.92934]]}, "relaxed": {"symbols": ["I", "Cd", "I", "I", "Cd", "I", "I", "Cd", "I", "I", "Cd", "I", "I", "Cd", "I", "I", "Cd", "I", "I", "Cd", "I", "I", "Cd", "I", "I", "Cd", "I", "Se", "Mo", "Se", "Se", "Mo", "Se", "Se", "W", "Se", "Se", "W", "Se", "Se", "Mo", "Se", "Se", "Mo", "Se", "Se", "W", "Se", "Se", "W", "Se", "Se", "Mo", "Se", "Se", "Mo", "Se", "Se", "W", "Se", "Se", "W", "Se", "Se", "Mo", "Se", "Se", "Mo", "Se", "Se", "W", "Se", "Se", "W", "Se"], "cell": [[12.994913, 0.0, 0.0], [-6.496863, 11.253582, 0.0], [0.0, 0.0, 24.470142]], "positions": [[-0.000842, 2.500799, 7.002272], [-0.001734, -0.000989, 8.694441], [2.17012, 1.252975, 10.373347], [-2.167043, 6.251056, 7.000728], [-2.167883, 3.753156, 8.692288], [-0.000676, 5.010702, 10.389199], [-4.331571, 10.002334, 7.002284], [-4.330621, 7.499325, 8.692225], [-2.157735, 8.747243, 10.388936], [4.333512, 2.501767, 7.000923], [4.334892, -0.000428, 8.691682], [6.502545, 1.249301, 10.391366], [2.166563, 6.251528, 7.001189], [2.167253, 3.754279, 8.691718], [4.333352, 5.00641, 10.391453], [0.00038, 10.00373, 7.001169], [0.000904, 7.502703, 8.697961], [2.162782, 8.750676, 10.396054], [8.662285, 2.502304, 7.0], [8.661396, -0.000416, 8.693415], [10.81969, 1.250934, 10.384161], [6.498561, 6.250213, 7.000013], [6.498554, 3.751656, 8.695843], [8.662752, 5.001004, 10.395374], [4.3324, 10.003334, 7.00191], [4.330826, 7.501022, 8.693379], [6.493534, 8.744292, 10.383968], [3.56226, 3.923988, 17.46264], [3.554376, 5.793654, 15.770598], [3.555105, 3.914856, 14.091916], [5.187504, 1.108362, 17.462002], [5.178592, 2.980547, 15.774965], [5.175649, 1.106815, 14.091209], [0.308359, 3.925318, 17.460941], [3.564081, 0.172702, 15.785655], [0.311194, 3.913206, 14.097781], [1.935654, 1.109301, 17.470142], [1.939749, 2.987175, 15.785364], [1.929729, 1.104841, 14.114926], [0.312561, 9.547067, 17.454561], [6.802537, 0.167447, 15.770553], [0.307584, 9.550077, 14.079543], [1.935112, 6.7359, 17.454328], [1.930478, 8.607512, 15.765919], [1.935468, 6.731127, 14.07888], [-2.93621, 9.545345, 17.460993], [0.315735, 5.799631, 15.77034], [-2.945409, 9.553175, 14.098473], [-1.314536, 6.735123, 17.452544], [-1.309002, 8.614089, 15.770657], [-1.315706, 6.733718, 14.085552], [10.054963, 3.922472, 17.458908], [-2.943278, 5.793887, 15.770338], [10.061261, 3.918009, 14.086164], [11.676699, 1.108487, 17.467468], [-1.318355, 2.9806, 15.780513], [11.689866, 1.10674, 14.10184], [6.808198, 3.921917, 17.453822], [10.061747, 0.173042, 15.775268], [6.804595, 3.919487, 14.085184], [8.429994, 1.108769, 17.454141], [8.437135, 2.987117, 15.770005], [8.433792, 1.106935, 14.087289], [6.8074, 9.543876, 17.468165], [0.305121, 0.167215, 15.792543], [6.811896, 9.556561, 14.101947], [8.432629, 6.731592, 17.458563], [-4.567137, 8.607624, 15.780601], [8.432183, 6.739543, 14.084987], [3.556214, 9.546702, 17.454679], [6.813244, 5.799932, 15.769662], [3.56392, 9.550423, 14.087226], [5.182703, 6.733499, 17.45406], [5.189123, 8.614041, 15.775543], [5.183787, 6.736664, 14.0875]]}}, "notes_on_the_results": {"warnings": ["One barrier is too near zero for this method to settle the type of alignment."]}, "run_times": ["r²SCAN+rVV10 relaxation of a free sheet in VASP, on 8×8 k-points (3 atoms): 350 s on 16 vCPUs (AMD EPYC).", "r²SCAN and HSE06 bands of a free sheet in VASP, on 12×12 k-points (3 atoms): 135 s on 16 vCPUs (AMD EPYC).", "r²SCAN bands of a free sheet with spin–orbit coupling in VASP, on 24×24 k-points (3 atoms): 272 s on 16 vCPUs (AMD EPYC).", "r²SCAN+rVV10 relaxation of a free sheet in VASP, on 5×5 k-points (12 atoms): 2,702 s on 16 vCPUs (Intel Xeon).", "r²SCAN and HSE06 bands of a free sheet in VASP, on 6×6 k-points (12 atoms): 463 s on 60 vCPUs (Intel Xeon).", "r²SCAN bands of a free sheet with spin–orbit coupling in VASP, on 6×6 k-points (12 atoms): 241 s on 60 vCPUs (Intel Xeon).", "r²SCAN+rVV10 search for the stack's spacing in VASP, on 2×2 k-points (75 atoms): 1,897 s on 60 vCPUs (AMD EPYC).", "r²SCAN+rVV10 relaxation of the stack in VASP, on 2×2 k-points (75 atoms): 3,279 s on 60 vCPUs (Intel Xeon).", "r²SCAN+rVV10 energy and dipole of the stack in VASP, on 2×2 k-points (75 atoms): 876 s on 60 vCPUs (AMD EPYC).", "r²SCAN+rVV10 energy and dipole of the stack's lower sheet in VASP, on 2×2 k-points (27 atoms): 724 s on 60 vCPUs (Intel Xeon).", "r²SCAN+rVV10 energy and dipole of the stack's upper sheet in VASP, on 2×2 k-points (48 atoms): 649 s on 60 vCPUs (AMD EPYC)."]}